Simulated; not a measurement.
{"formula": "CuFeCr4S8", "space_group": "F-43m", "property": "electric field gradients and quadrupole couplings", "method": {"name": "r²SCAN", "program": "dft", "known_error": "In our tests on 74 crystals, none a known magnet or with a U, 83 quadrupole couplings lay typically 10% from the measured ones, but small ones can be far off, and in four salts with nearly degenerate d orbitals Fe's Mössbauer splittings were mostly 1.6 to 3 times too large."}, "notes": ["The gradients are for atoms at rest. Vzz is the tensor's principal value of largest size. A coupling is the size of eQVzz/h, for the isotope's tabulated quadrupole moment Q (Stone, IAEA, INDC(NDS)-0833, 2021). A site's number counts its element's sites in the structure's order.", "The gradients are those of the magnetic state, whose order, uneven filling of the orbitals or slight distortion can give a site a gradient or an asymmetry that the structure's symmetry forbids. Where it makes a site's atoms differ, the largest is given. An NQR line leaves out the hyperfine field of that order, which would split it.", "The remaining notes are on the crystal's structure and ground state.", "r²SCAN's large moments can open a gap in a chalcogenide or pnictide of Fe, Co or Ni that is really a metal, as FeSe is, though a real gap may also be over twice as wide.", "r²SCAN can choose the wrong magnetic order, or give one to a crystal that really has none."], "values": {"sites": {"Cu": {"Vzz_1e21_V_per_m2": 0.0}, "Fe": {"Vzz_1e21_V_per_m2": 0.0}, "Cr": {"Vzz_1e21_V_per_m2": -0.56, "asymmetry": 0.0, "isotope": "53Cr", "quadrupole_coupling_size_MHz": 2.03, "highest_NQR_line_MHz": 1.02}, "S1": {"Vzz_1e21_V_per_m2": 2.25, "asymmetry": 0.0, "Vzz_axis": "along ⟨111⟩ (towards a neighbouring Fe)", "isotope": "33S", "quadrupole_coupling_size_MHz": 3.78, "highest_NQR_line_MHz": 1.89}, "S2": {"Vzz_1e21_V_per_m2": 0.85, "asymmetry": 0.0, "Vzz_axis": "along ⟨111⟩ (towards a neighbouring Cu)", "isotope": "33S", "quadrupole_coupling_size_MHz": 1.43, "highest_NQR_line_MHz": 0.717}}}, "structure": {"cell": {"a": 9.907}, "sites": [["Cu", "4a", 0, 0, 0], ["Fe", "4c", 0.25, 0.25, 0.25], ["Cr", "16e", 0.6272, 0.6272, 0.6272], ["S", "16e", 0.3826, 0.3826, 0.3826], ["S", "16e", 0.8669, 0.8669, 0.8669]], "relaxed_in": "r²SCAN", "starting_structure": "a measured one from the Crystallography Open Database"}, "ground_state": {"method": "r²SCAN", "program": "dft", "energy_above_hull_meV_per_atom": 0, "magnetic_order": "ferrimagnetic"}, "notes_on_the_results": {"notes": ["By Löwdin's projections, S1's p orbital along the axis of Vzz holds 1.57 electrons, and the two across it 1.61 each on average; S2's p orbital along the axis of Vzz holds 1.60 electrons, and the two across it 1.56 each on average. These counts move charge from anions to cations, so they compare only between sites with like neighbours, and to about 0.03 electron. So small an imbalance says little about the gradient."]}, "run_times": {"this_property": ["r²SCAN single point with electric field gradients (14 atoms, 6×6×6 k-mesh, spin-polarised): 44 s on 4 vCPUs (AMD EPYC).", "r²SCAN single point (14 atoms, 6×6×6 k-mesh, spin-polarised): 49 s on 4 vCPUs (AMD EPYC).", "Together these used 6.2 vCPU-minutes."]}}